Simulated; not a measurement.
{"subject": "Segregation of B as an interstitial to the metastable form of the coincidence interface of tetragonal MoSi2(110) with O-terminated α-quartz SiO2(0001)", "series": ["Guests as interstitials at the metastable form of the coincidence interface of tetragonal MoSi2(110) with O-terminated α-quartz SiO2(0001), in which the guest changes", "B as an interstitial at the interfaces of MoSi2 (C11b), in which the other material or the faces that meet changes"], "method": "Plane-wave PAW r²SCAN, at a cutoff of 540 eV, with no spin–orbit coupling, zero-point energy or entropy. The periodic cell has 260 sites and one guest for every 1.59 nm² of the interface, 13.6 Å from its images. Its size is fixed, and its second interface, whose atoms are held, is 11.6 Å away across the MoSi2. The learned potential PET-MAD proposed forms at the interface from 66 starts. r²SCAN relaxed 6 of those forms, mostly the likeliest to be lowest. The perfect crystal, in a cell of 81 sites, was searched likewise. Throughout, the perfect crystal included, the guest is an added atom. It may prefer another sort of site, which isn't compared here. A guest beside a vacancy wasn't tried, and a large one may lie lower there. Nor was it tried on the sites of the SiO2 or inside that, where it may lie lower. Relaxations ran to 0.015 eV/Å, looser than the program's default, on 2 k-points with a Gaussian smearing of 0.25 eV. Each energy is a single point on 16 k-points, at a smearing of 0.15 eV, with a search for lower electronic states, extrapolated to no smearing. In those the program solves a few k-points and interpolates to the rest, which isn't its default, and the search's trials take a coarser mesh. The other cells' meshes are about as dense. The other methods are such single points on r²SCAN's lowest structures, scaled to their own volume of MoSi2: PBEsol (510 eV, lengths × 0.9978) and RPBE (510 eV, lengths × 1.0101). Neighbours are an element's atoms up to 1.25 times as far as its nearest. A segregation energy is a form's energy less that of the guest's lowest form in the perfect crystal, so a negative one means that the interface binds it. The perfect crystal's lowest form was also relaxed in r²SCAN in a cell of 432 sites. That changes its lowest energy by -0.38 eV in r²SCAN, -0.33 eV in PBEsol and -0.31 eV in RPBE, and the segregation energies count from there. Whether the guest would dissolve or precipitate isn't tested.", "known_errors": "In our tests on 6 cases at interfaces, twice the area moved the lowest segregation energy by 0.04 eV on average (8% of the mean size, and at most 0.11 eV), and the change in the work of separation by 0.07 eV on average (8% of the mean size, and at most 0.18 eV). Harder searches on other potentials found a form over 0.05 eV lower, in the bulk or at the interface, in none of 20 random cases, and on the faces in 4 of 20. None of those tests had a compound wire or SiO2. An added guest in a conducting compound has many forms. In MoSi2 and WSi2 a defect's energy can converge slowly with the cell's size. So a weak binding's sign may differ at a lower coverage. ", "lab_check": "Too few measurements could be compared to pass or fail our segregation energies at interfaces. Against the only one, a loosely measured enthalpy at Al's interface with Al₂O₃, r²SCAN bound the guest too weakly, by 57% of the measured size.", "clean_interface": {"method": "r²SCAN", "surface_cells_of_wire_and_partner": [9, 7], "angle_between_their_shortest_lattice_vectors_deg": 19.0, "wire_strain_percent": 0, "partner_principal_strains_percent": [4.4, 4.0], "wire_thickness_A": 11.6, "partner_thickness_A": 11.4, "wire_atoms_in_a_full_layer": 27, "wire_atoms_added_at_the_interface": 6, "wires_outer_layers": [{"atoms": 6, "spacing_from_the_partners_first_layer_A": 0.78}, {"atoms": 27, "spacing_from_the_partners_first_layer_A": 2.94}], "pairs_across_the_interface": {"Mo-O": {"shortest_A": 1.95, "within_2.64_A": {"pairs_per_nm2": 1.3, "mean_A": 2.05}}, "Mo-Si": {"shortest_A": 3.42}, "Si-O": {"shortest_A": 1.62, "within_2.12_A": {"pairs_per_nm2": 7.5, "mean_A": 1.64}}, "Si-Si": {"shortest_A": 2.99}}, "work_of_separation_J_m2": 5.2, "parted_face": "The faces keep the interface's own arrangement or number of atoms, so they aren't both perfect.", "work_of_adhesion_against_a_perfect_face_J_m2": 4.78, "work_of_parting_one_layer_within_the_wire_J_m2": 3.61, "bonds_that_the_partners_bare_face_formed_A": {"O-O": [1.46, 1.46, 1.59, 1.61, 1.62]}, "partner": "Every layer of it has distorted, by 0.37 to 0.95 Å.", "found_by": "learned potentials' searches over translations and the number of the wire's formula units, with the lowest forms relaxed in r²SCAN. The orientation and termination were chosen, and the interface was kept sharp.", "antisites": "The clean interface already has Mo near a site of the crystal's Si (1.1 Å from the plane). Sites here are named by their atoms in the clean cell. So a guest or vacancy in such an atom's place is really on the other sublattice, and its binding includes that antisite's removal, while the other element in its place restores the crystal's order."}, "doubts": ["Some of these results are doubtful; see the notes after them."], "in_the_perfect_crystal": [{"form": "interstitial", "r²SCAN": {"nearest_site_of_the_clean_cell_A": 1.73, "guest_to_neighbours_A": {"Si": [1.99, 1.99, 1.99, 1.99], "Mo": [2.49, 2.49, 2.49, 2.49]}, "guest_Voronoi_volume_A3": 8.9, "largest_move_of_the_host_A": 0.26, "guest_Bader_charge_e": -2.36}}], "at_the_interface": [{"form": "interstitial, 2.7 Å from the plane", "such_places_per_nm2": 0.63, "r²SCAN": {"nearest_site_of_the_clean_cell_A": 1.75, "guest_to_neighbours_A": {"Si": [2.02, 2.04, 2.07], "Mo": [2.29, 2.33, 2.39, 2.39, 2.7]}, "guest_Voronoi_volume_A3": 9.7, "largest_move_of_the_host_A": 0.39, "guest_Bader_charge_e": -1.75, "segregation_energy_eV": -2.08}}, {"form": "interstitial, 1.9 Å from the plane", "such_places_per_nm2": 0.63, "r²SCAN": {"nearest_site_of_the_clean_cell_A": 1.43, "guest_to_neighbours_A": {"Si": [1.96], "Mo": [2.03, 2.21, 2.26, 2.27]}, "guest_Voronoi_volume_A3": 11.7, "largest_move_of_the_host_A": 0.67, "guest_Bader_charge_e": -1.11, "segregation_energy_eV": -2.01}}, {"form": "interstitial, 2.7 Å from the plane", "such_places_per_nm2": 0.63, "r²SCAN": {"nearest_site_of_the_clean_cell_A": 1.72, "guest_to_neighbours_A": {"Si": [2.0, 2.04, 2.12], "Mo": [2.25, 2.38, 2.4, 2.52, 2.57]}, "guest_Voronoi_volume_A3": 10.0, "largest_move_of_the_host_A": 0.49, "guest_Bader_charge_e": -1.75, "segregation_energy_eV": -1.96}}, {"form": "interstitial, 2.6 Å from the plane", "such_places_per_nm2": 0.63, "r²SCAN": {"nearest_site_of_the_clean_cell_A": 1.64, "guest_to_neighbours_A": {"Si": [2.02, 2.05, 2.09], "Mo": [2.33, 2.43, 2.43, 2.46, 2.63]}, "guest_Voronoi_volume_A3": 10.2, "largest_move_of_the_host_A": 0.46, "guest_Bader_charge_e": -1.71, "segregation_energy_eV": -1.95}}, {"form": "interstitial, 0.6 Å from the plane", "such_places_per_nm2": 0.63, "r²SCAN": {"nearest_site_of_the_clean_cell_A": 1.7, "guest_to_neighbours_A": {"Si": [1.91, 1.91, 1.97], "Mo": [2.25]}, "guest_Voronoi_volume_A3": 15.7, "largest_move_of_the_host_A": 0.59, "guest_Bader_charge_e": -2.1, "segregation_energy_eV": -1.73}}, {"form": "interstitial, on the plane", "such_places_per_nm2": 0.63, "r²SCAN": {"nearest_site_of_the_clean_cell_A": 1.8, "guest_to_neighbours_A": {"Si": [1.99, 2.1, 2.18], "Mo": [2.15, 2.41]}, "guest_Voronoi_volume_A3": 13.0, "largest_move_of_the_host_A": 0.68, "guest_Bader_charge_e": -1.45, "segregation_energy_eV": -1.54}}], "lowest_form": {"segregation_energy_eV": {"r²SCAN": -2.08, "PBEsol": -2.05, "RPBE": -1.84}, "agreement": "The methods agree on the sign. In r²SCAN, PBEsol and RPBE the interface binds the guest. They span 0.24 eV, or 12% of the largest."}, "cohesion": {"method": "The cell is parted between its two materials by 13 Å of vacuum, with a dipole correction, and relaxed. The change in the work of separation is the guest's energy on the faces less that in its lowest form at the interface (Rice and Wang's measure), so a positive one strengthens it and a negative one embrittles it. This is ideal brittle parting, with no plasticity, and it matters only as far as the guest gathers there. r²SCAN relaxed 3 of the potential's forms on the faces. The two materials stay joined at the cell's second interface.", "lab_check": "This sort missed its lab check, of the sign of a guest's effect on adhesion. With the guest in the lowest form that counted on either face, r²SCAN (in some cases r²SCAN+rVV10) had the right sign in 12 of 13 cases where it lowers a measured adhesion, and in 6 of 11 where it raises one (3 of 11 before we found values on oxides' faces unsound, and stopped counting them). With the guest kept on the wire's face those were 9 of 13 and 9 of 11. Most of the measurements are loose, and a bare face can be far more reactive than a real one.", "doubts": ["The bare oxygen-rich face is far more reactive than a real one, and the lowest way of pairing its oxygens wasn't searched for.", "Some of these results are doubtful; see the notes after them."], "with_the_guest_on_the_face_of_the_wire": {"form": "added, 0.9 Å beneath the outermost plane of the face of MoSi2, though open to the vacuum", "r²SCAN": {"guest_to_neighbours_A": {"Si": [1.99, 2.0, 2.1, 2.1], "Mo": [2.53, 2.6]}, "largest_move_of_the_host_A": 0.37, "guest_Bader_charge_e": -2.06, "change_in_work_function_eV": -0.02, "segregation_energy_eV": -2.4}, "change_in_work_of_separation_eV_per_guest": {"r²SCAN": -0.32, "PBEsol": -0.25, "RPBE": -0.39}, "at_this_coverage": {"r²SCAN": {"J_m2": -0.03, "percent_of_the_clean_work": -0.6}}, "agreement": "The methods agree on the sign. In r²SCAN, PBEsol and RPBE it lowers the work of this parting, which may not be the easiest. They span 0.14 eV, or 36% of the largest."}, "with_the_guest_on_the_face_of_the_other_material": "No value is given. That parting may be the easier one.", "notes_on_the_results": {"doubts": ["In r²SCAN, PBEsol and RPBE, on the faces, the cell without the guest is magnetic, and the guest can change its moments.", "The clean MoSi2 parts more easily within itself, so this isn't where the joint would break, and its own atoms may also gain by staying on the other face.", "So its faces are metastable, and the value of a guest that disturbs them is unsure by up to about 1.0 eV."]}}, "structure": {"about": "The lowest form at the interface, relaxed in r²SCAN, in Å, from the guest outwards. The interface is normal to z.", "cell": [[13.552, 0.0, 0.0], [6.744, 11.755, 0.0], [-0.349, -0.021, 22.942]], "atoms": "B 0.00 0.00 0.00; Si -1.31 0.60 -1.42; Si 1.16 -0.94 -1.39; Si -0.08 -1.62 1.29; Mo -0.13 1.25 1.91; Mo 2.12 -0.11 0.97; Mo -2.21 -0.18 0.87; Mo 1.04 1.76 -1.24; Mo -1.15 -2.12 -1.21; Si 2.13 2.53 0.96; Si -1.20 3.12 -1.23; Si -2.41 2.43 0.99; Si 3.33 0.47 -1.24; Si 2.29 -2.75 1.05; Si -0.05 1.14 -3.58; Si -1.77 -0.05 3.32; Si -3.45 -0.85 -1.29; Si -2.25 -2.89 1.02; Si 1.07 -3.48 -1.19; Si -0.09 -1.50 -3.57; Mo -0.16 3.75 1.02; Si 2.43 0.72 3.18; Mo -3.48 1.78 -1.28; Mo 2.19 -0.19 -3.49; Mo 3.33 -2.14 -1.25; Mo -2.32 -0.19 -3.52; Mo 0.04 -4.13 1.09; O -0.80 -1.09 4.16; O 1.24 1.63 3.93; Si 1.06 4.38 -1.25; Si 3.32 3.10 -1.24; Si -4.52 1.07 1.01; Si 4.50 1.17 1.04; Si 4.42 -1.49 1.01; Si 2.17 2.42 -3.51; Si -4.51 -1.50 0.98; Si -2.34 2.44 -3.53; Si 2.20 -2.81 -3.52; Si -3.43 -3.48 -1.20; Si -1.19 -4.75 -1.19; Si -2.31 -2.79 -3.51; Mo -0.07 3.74 -3.49; O -3.02 0.22 4.33; Si 1.28 -4.09 3.19; Mo -0.06 -4.11 -3.52; Si -0.83 4.30 3.23; O 0.96 -3.11 4.44; Si 0.00 -2.02 5.18; O 3.72 0.84 4.16; Si 2.26 5.09 1.01; Si -2.41 5.07 0.94; Si -3.48 4.38 -1.29; Si 4.46 1.12 -3.51; Si 5.60 -0.85 -1.23; Si -5.72 0.45 -1.24; Si 0.86 2.71 5.14; Si 4.45 -1.51 -3.53; Mo 4.43 3.78 0.93; Si -4.59 1.13 -3.54; Si 3.35 -4.75 -1.26; Mo -1.20 5.69 -1.24; Mo 5.57 1.74 -1.26; Si -1.19 0.49 -5.83; Si 1.10 -0.82 -5.82; Si -4.60 -1.51 -3.56; Si 2.23 -5.50 0.94; O 0.09 4.01 4.54; Mo 1.07 1.77 -5.72; Mo -4.52 -4.09 1.07; Mo -5.69 -2.16 -1.24; O 1.04 -1.09 6.02; Mo -1.18 -2.12 -5.77; Mo -2.31 -5.51 2.07; O -0.19 1.97 6.11; Si 2.21 5.06 -3.52; Si -3.90 1.32 5.10; Si -2.32 5.05 -3.54; Si 3.28 0.46 -5.73; O 2.70 -4.83 3.66; O -2.19 5.00 3.82; Si -1.18 3.06 -5.84; Mo 3.30 5.71 -1.26; O -4.77 2.30 4.16; Mo 4.45 3.73 -3.48; O -1.09 -2.81 6.07; Si -3.44 -0.83 -5.81; Si 2.19 -5.42 -3.54; Si -2.31 -5.41 -3.51; Si 1.05 -3.44 -5.84; Mo -6.80 -0.24 0.98; Si 4.71 -0.13 5.02; O -4.35 -4.29 3.21; Mo -3.47 1.78 -5.71; O -2.88 2.28 5.90; O 5.46 -1.25 4.12; Mo 3.33 -2.13 -5.72; Mo 4.46 -4.11 -3.49; O 2.20 3.21 5.85; Mo -4.56 -4.10 -3.51; Si 6.65 2.36 1.01; Si 5.53 4.39 -1.24; O 3.75 -0.86 6.08; Si 1.02 4.35 -5.72; O -5.67 -2.12 4.05; Si 3.30 3.07 -5.85; O -3.74 -3.17 5.53; Si -1.60 2.17 6.89; Si 2.37 -0.99 6.94; Si -6.78 -2.84 1.01; Si -5.67 -4.75 -1.21; Si -6.71 -1.20 3.21; Si -1.20 -4.66 -5.80; Si -4.94 -3.53 4.50; Si -3.45 -3.46 -5.87; Mo -6.84 -0.20 -3.49; Si -2.59 -2.96 6.65; O -4.97 0.52 5.99; Si 6.71 2.41 -3.49; O -1.81 0.86 7.78; Si -3.48 4.36 -5.79; Si 5.61 -0.85 -5.76; Si -0.03 -1.49 -7.95; Mo -1.22 5.68 -5.72; O 2.21 0.34 7.85; Si -6.81 -2.80 -3.54; Si -5.74 0.45 -5.80; O -2.93 -1.59 7.47; Si 3.35 -4.74 -5.77; Mo 5.59 1.76 -5.71; O 5.88 0.78 5.67; Mo -2.35 -0.12 -7.92; Mo 2.27 -0.14 -8.06; O 4.78 3.86 5.71; Si 6.63 5.04 0.97; Si 3.51 3.66 6.69; Mo -5.70 -2.14 -5.79; Si 7.80 3.08 -1.24; Si -0.05 1.01 -8.45; O 2.54 -2.32 7.81; O 4.92 5.79 3.90; O -1.58 3.55 7.71; O 6.77 3.83 3.93; Mo 3.32 5.67 -5.74; Si -7.95 -3.46 -1.24; Mo -0.11 3.71 -7.96; Si -6.90 -5.38 1.04; Si -2.38 -0.47 8.49; O 1.64 -4.76 7.29; Si 5.79 4.78 4.82; Si -2.33 2.51 -8.26; O 3.81 2.47 7.75; Mo -0.09 -4.05 -8.03; Si 2.10 2.46 -8.40; Si 5.56 4.27 -5.66; Si 4.43 1.11 -7.77; Si -2.32 -2.64 -8.36; O -2.53 -4.25 7.62; Si 6.71 5.06 -3.51; Si -4.48 1.17 -7.87; Si 2.26 -2.75 -8.48; Si 4.49 -1.58 -7.88; O -6.10 -4.40 5.31; Si -6.42 0.64 6.69; Si 3.01 1.44 8.73; Si 1.88 -3.65 8.43; Si -6.82 -5.41 -3.50; Si 8.15 3.40 3.17; O -1.11 -1.07 9.29; Si -5.68 -4.76 -5.82; Si -4.56 -1.48 -8.21; Si 2.04 5.05 -7.81; O 3.20 5.04 7.47; O 0.44 -3.26 9.05; Si -2.30 5.07 -7.89; Mo 8.88 3.70 0.93; Mo 7.80 5.70 -1.25; Si -1.03 4.90 8.39; Mo 4.43 3.62 -8.01; Si 2.24 -5.25 -8.07; Mo 4.47 -4.13 -7.91; O 1.91 2.30 9.56; Mo -9.10 -4.10 0.88; O -6.63 -0.69 7.54; Mo -4.58 -4.11 -7.99; O -3.62 0.01 9.42; O -0.39 0.87 -10.13; O 0.32 4.49 9.20; Si 7.85 3.07 -5.84; Si -0.18 -2.14 10.05; Mo 8.94 3.75 -3.51; O 2.37 -0.12 -10.05; O -1.54 3.13 -9.78; Mo 6.67 -0.16 -7.99; Si -7.95 -3.48 -5.81; O -2.42 -2.04 -10.00; O 4.11 0.66 9.63; O 6.81 5.57 5.82; Si -3.08 -5.51 8.45; O 7.14 1.97 7.59; O 3.22 2.75 -9.81; Si -7.43 -4.49 6.25; Si -2.49 -5.04 -9.17; O 2.35 -2.75 -10.17; O 2.92 -4.23 9.50; O 5.31 -1.76 9.25; O -4.63 2.49 9.47; Si 0.99 3.45 10.25; O -7.63 -3.12 7.08; O -5.73 -2.74 8.82; O 1.04 -1.36 10.74; Si 6.65 2.43 -8.27; Si -7.07 -2.09 8.19; O -2.22 5.45 9.35; O 1.48 -5.30 -9.60; Si -6.87 -2.91 -8.24; Si 6.05 5.41 -7.63; O -5.53 -0.91 -9.65; Si -4.00 1.28 10.36; Si -1.01 2.12 -10.95; O -8.78 -4.68 5.36; Mo 7.84 5.68 -5.84; Si 4.76 -0.67 10.32; Si 2.51 -1.38 -11.03; O -4.36 -4.99 9.30; O -0.22 2.78 11.08; O -2.63 1.74 11.06; O -1.13 -2.93 11.07; O -3.78 -2.76 10.56; O 4.06 5.06 -9.66; Si -4.99 -3.64 9.93; O -7.35 -5.75 7.28; O 3.63 -1.39 11.21; O 6.74 1.32 -9.69; Si -2.27 -3.02 -11.28; Si 8.21 5.54 6.63; O -2.46 -4.55 -10.76; Si 7.71 3.09 8.58; O 6.46 3.54 9.48; O 4.85 5.68 9.42; Si 3.60 3.99 -10.82; Si -6.86 -5.49 -8.29; O 8.24 4.37 7.75; O 1.96 4.32 11.23; O 9.48 5.28 5.65; Si -9.84 -5.67 4.64; Si -6.03 0.27 -10.71; O -5.11 0.84 11.46; Mo 8.99 3.67 -8.10; O 4.54 3.75 11.19; Si 5.64 4.62 10.35; O -7.27 -2.98 -9.92; O 6.06 -0.25 11.19; O -6.58 -5.49 -9.97; O -6.12 -4.01 11.03; Si -7.00 -4.24 -10.92; O 8.65 3.94 -10.02; O 6.71 5.38 11.28; Si 8.44 5.34 -10.80; O -8.73 -4.57 11.26; Si -9.81 -5.33 10.34; O 9.40 5.62 11.23"}, "notes_on_the_results": {"doubts": ["The clean interface is only metastable. ", "In r²SCAN, at the interface, the cell without the guest is magnetic, which may be an artefact."]}, "run_times": ["relaxations with the learned potential PET-MAD, which propose the guest's sites, 4 runs (81 to 260 atoms): 195 to 1,930 s each on 16 vCPUs (AMD EPYC).", "r²SCAN relaxation, 3 runs (81 to 82 atoms): 50 to 219 s each on 8 vCPUs (AMD EPYC, Intel Xeon).", "r²SCAN single point, with a search for lower electronic states, in the DFT code, 4 runs (81 to 82 atoms): 230 to 566 s each on 8 vCPUs (AMD EPYC, Intel Xeon).", "PBEsol stresses of the perfect crystal, for its lattice, in the DFT code (3 atoms): 20 s on 16 vCPUs (AMD EPYC).", "PBEsol single point, with a search for lower electronic states, in the DFT code, 4 runs (81 to 82 atoms): 78 to 348 s each on 8 vCPUs (AMD EPYC).", "RPBE stresses of the perfect crystal, for its lattice, in the DFT code (3 atoms): 19 s on 16 vCPUs (AMD EPYC).", "RPBE single point, with a search for lower electronic states, in the DFT code, 4 runs (81 to 82 atoms): 99 to 531 s each on 8 vCPUs (AMD EPYC, Intel Xeon).", "r²SCAN relaxation, 14 runs (260 to 261 atoms): 271 to 1,613 s each on 16 vCPUs (AMD EPYC, AMD EPYC 9755, Intel Xeon, Intel Xeon 6975P-C).", "r²SCAN single point, with a search for lower electronic states, in the DFT code, 2 runs (260 atoms): 102 to 262 s each on one H200.", "r²SCAN single point, with a search for lower electronic states, in the DFT code, in which at least one calculation stopped for want of memory: 718 s on 32 vCPUs (AMD EPYC 9755).", "r²SCAN single point, with a search for lower electronic states, in the DFT code, 5 runs (261 to 433 atoms): 57 to 366 s each on one H100.", "r²SCAN single point, with a search for lower electronic states, in the DFT code, 5 runs (261 atoms): 901 to 1,352 s each on 32 vCPUs (AMD EPYC, Intel Xeon).", "PBEsol single point, with a search for lower electronic states, in the DFT code, 5 runs (261 to 433 atoms): 23 to 145 s each on one H100.", "PBEsol single point, with a search for lower electronic states, in the DFT code, 2 runs (260 atoms): 39 to 122 s each on one H200.", "RPBE single point, with a search for lower electronic states, in the DFT code, 5 runs (261 to 433 atoms): 20 to 172 s each on one H100.", "RPBE single point, with a search for lower electronic states, in the DFT code, 2 runs (260 atoms): 56 to 138 s each on one H200.", "r²SCAN relaxation, 6 runs (260 to 433 atoms): 22 to 67 s each on one H100.", "rev-vdW-DF2 stresses of the perfect crystal, for its lattice, in the DFT code (3 atoms): 36 s on 16 vCPUs (Intel Xeon).", "rev-vdW-DF2 single point, with a search for lower electronic states, in the DFT code, 2 runs (81 to 82 atoms): 112 to 179 s each on 8 vCPUs (AMD EPYC, Intel Xeon).", "rev-vdW-DF2 single point, with a search for lower electronic states, in the DFT code, 2 runs (432 to 433 atoms): 22 to 34 s each on one H100."]}